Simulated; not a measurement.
{"material": "amorphous SiO₂/largely crystalline HfO₂ with an oxide layer of 75% Lu and 25% W", "family": "dipole layers between amorphous silica and largely crystalline hafnia", "design": {"dopant": "W", "codopant": "Lu", "share": 75}, "added_cations_1e14_per_cm2": {"Lu": 5.44, "W": 1.81}, "method": "Learned potentials made this structure. NEP89 quenched the two films, and PET-MAD relaxed them, and then, with every mass set to 25 u, melted the middle of the stack at 5000 K, held it at 3200 K for 4.5 ps, cooled it to 1400 K in 9 ps and then to 100 K, and relaxed it. r²SCAN at 500 eV (PAW, Γ point, dipole correction) then relaxed it for up to 12 steps, towards 0.12 eV/Å. Atoms tagged 0 stayed where the potentials put them, and those tagged 2 moved as one body. The undoped stacks' and crystalline oxides' values were calculated beforehand in the DFT code, with the same PAW files. A threshold shift is the vacuum step of a blank, which is the same stack with a layer of HfO₂, less this stack's.", "check_against_measurements": "This method missed its check: for six elements, differences between mean shifts were 0.32 V off, where 0.25 was allowed and predicting no change gives 0.44. That supports a large change's direction, and not its size. The other quantities are unchecked. No measured shift was compared for Lu. No measured shift was compared for W.", "limits": "There is no silicon channel, gate metal or fixed charge, and the layer was put at the interface by hand. The potentials have no explicit long-range electrostatics. PET-MAD's energies favour large dipoles more than r²SCAN's do, so it probably exaggerates differences between layers. The slab's free faces can set its gap. The melt's height is fixed by an assumed volume for each oxide, which the added thickness mostly repeats.", "note": "This is one small glass. Its step scatters from glass to glass by 0.6 to 1.2 V, depending on the layer, so only the mean of many is a prediction. A state's shares are as the DFT code divides it among the atoms, and another division would give other shares.", "zero_of_the_shifts": "The blank only adds HfO₂ to HfO₂, which should shift nothing, yet its vacuum step lies 0.26 ± 0.05 V from that of the stack with no layer, for an unknown cause. So the zero of these shifts is unsure by about that much, and those from the blank were mostly more negative than the measured ones. This layer's mean shift is negative from the blank and positive from the stack with no layer, so the calculation doesn't show which way it moves a threshold.", "threshold_shift_of_all_cells_V": {"mean": -0.104, "standard_error": 0.07, "cells": 127, "mean_from_the_stack_with_no_layer": 0.164}, "r2SCAN": {"vacuum_step_hafnia_less_silica_eV": -1.257, "slab_gap_eV": 3.121, "highest_filled_state_shares": {"O": 0.91, "Si": 0.01, "Hf": 0.01, "W": 0.0, "Lu": 0.06}, "lowest_empty_state_shares": {"O": 0.38, "Si": 0.01, "Hf": 0.04, "W": 0.57, "Lu": 0.01}, "threshold_shift_V": -0.139, "largest_force_left_eV_per_angstrom": 0.103, "dopants": {"Lu": {"effective_coordination_number": 4.54, "oxygen_bond_angstrom": 2.156, "share_of_its_oxygens_on_Si": 0.43, "share_of_its_oxygens_on_Hf": 0.39}, "W": {"effective_coordination_number": 4.82, "oxygen_bond_angstrom": 1.847, "share_of_its_oxygens_on_Si": 0.2, "share_of_its_oxygens_on_Hf": 0.5}}, "Si_O_Si_bridges": 41, "oxygens_on_one_Si": 14, "O_O_bonds": 0}, "structure_from_the_learned_potentials": {"cell_angstrom": [10.5, 10.5, 30.0], "elements": "O O Si O Si O O O O O Si Si O O O O O O O Si O O Si O O O O O Si O O O O Si O Si O Si O O Si O O O Si O O O Si O Si Si Si Si Si O O O O O O O O O Si Si Si Si O Si O Si O O O Hf O O O O O O O Hf Hf O O O O O Hf Hf O O O O O O Hf Hf O O Hf O Hf O O Hf Hf O Hf Hf O O Hf O Hf O O Hf O O O O O O Hf O Hf O O Hf O O O Hf O Hf Hf O O Hf Hf O W O O O O O Lu O O Lu O O O Lu Lu O W O Lu O Lu O O", "tags": "11101100100001111100010011001010101110101001101101000000001100000111111121221212111222211121221111211111122112211222122221212222112211121122211211111111111111111111111", "positions_angstrom": [[2.387, 3.33, 12.215], [10.214, 4.617, 9.746], [1.235, 0.659, 9.49], [2.556, 7.418, 8.949], [2.142, 1.722, 12.191], [8.161, 1.191, 13.688], [2.048, 0.667, 8.122], [3.734, 3.728, 6.188], [1.272, 9.622, 10.062], [0.396, 8.59, 7.904], [4.088, 7.032, 8.598], [5.14, 9.681, 7.069], [4.251, 5.845, 7.511], [0.88, 1.375, 13.092], [4.175, 7.832, 12.521], [7.587, 3.798, 16.34], [0.21, 7.234, 10.155], [0.89, 5.458, 11.955], [7.866, 5.01, 7.799], [4.957, 4.532, 6.872], [5.914, 10.472, 8.271], [8.29, 10.45, 9.45], [1.022, 4.642, 8.762], [4.654, 8.32, 7.808], [6.265, 1.527, 11.8], [6.237, 9.155, 10.453], [7.579, 8.41, 8.1], [7.849, 2.363, 8.538], [6.435, 2.76, 16.755], [9.134, 9.117, 6.027], [9.262, 6.934, 15.5], [1.551, 3.405, 7.85], [7.116, 4.372, 10.155], [1.189, 8.236, 9.252], [2.848, 6.173, 14.264], [10.244, 5.838, 10.846], [1.457, 8.076, 13.115], [7.139, 3.821, 8.618], [3.653, 5.442, 11.886], [9.204, 5.132, 5.656], [2.286, 4.731, 11.472], [6.347, 9.361, 5.994], [3.873, 10.435, 6.396], [2.242, 4.81, 9.833], [7.494, 10.135, 14.001], [7.524, 7.031, 5.913], [6.222, 5.99, 12.078], [10.334, 1.393, 9.181], [2.306, 0.413, 6.538], [2.055, 1.464, 10.597], [7.704, 5.474, 6.25], [7.001, 9.549, 9.094], [0.225, 5.644, 6.044], [2.143, 3.384, 6.308], [7.676, 8.526, 6.474], [5.615, 3.677, 8.089], [6.231, 4.824, 5.844], [2.024, 1.841, 5.805], [4.833, 6.774, 10.001], [8.75, 1.974, 11.121], [0.423, 7.21, 5.588], [0.58, 5.734, 7.637], [1.295, 9.807, 5.872], [1.266, 4.502, 5.479], [0.193, 8.676, 6.312], [4.774, 6.552, 11.603], [7.42, 4.972, 11.622], [8.769, 1.462, 9.584], [8.812, 5.904, 11.617], [7.652, 2.094, 12.328], [3.283, 8.651, 14.96], [2.902, 7.76, 13.676], [9.22, 6.874, 22.686], [0.653, 3.09, 20.021], [7.471, 9.627, 24.46], [5.723, 8.338, 24.08], [7.401, 2.969, 20.6], [2.225, 4.354, 22.496], [4.356, 0.11, 16.422], [3.974, 1.944, 24.519], [5.258, 2.712, 15.694], [4.161, 8.421, 17.494], [6.016, 10.491, 18.841], [9.227, 3.096, 24.084], [0.472, 0.51, 22.986], [5.728, 4.346, 22.5], [0.476, 1.944, 24.513], [0.029, 2.272, 16.598], [2.002, 0.327, 15.723], [9.032, 2.836, 18.701], [9.221, 8.339, 24.079], [9.299, 9.445, 20.338], [3.968, 9.628, 24.454], [7.472, 7.187, 24.507], [3.981, 10.328, 20.834], [5.887, 10.224, 13.832], [4.016, 5.55, 20.747], [7.667, 8.26, 20.508], [7.472, 5.755, 22.98], [6.048, 9.822, 16.979], [7.525, 5.502, 20.8], [2.132, 5.417, 18.866], [7.485, 1.511, 19.12], [3.922, 3.027, 20.191], [2.148, 9.609, 20.351], [3.97, 7.189, 24.506], [3.972, 4.384, 24.452], [2.332, 4.138, 20.419], [9.042, 8.437, 16.636], [0.468, 9.63, 24.451], [3.971, 5.757, 22.98], [7.358, 6.799, 19.164], [5.807, 5.49, 18.746], [7.476, 1.942, 24.521], [3.973, 0.51, 22.992], [0.474, 4.385, 24.448], [3.98, 6.578, 18.763], [5.726, 9.597, 22.502], [2.223, 6.877, 22.682], [5.727, 3.092, 24.087], [2.225, 1.624, 22.698], [0.495, 0.33, 20.735], [5.722, 6.871, 22.69], [2.531, 7.8, 19.566], [2.22, 9.6, 22.496], [9.225, 4.349, 22.497], [2.225, 3.096, 24.082], [5.726, 1.621, 22.705], [5.833, 9.432, 20.495], [2.036, 10.343, 18.378], [9.223, 1.625, 22.7], [7.474, 0.507, 22.993], [9.228, 5.49, 18.752], [7.145, 8.079, 17.519], [9.111, 0.178, 18.719], [2.221, 8.341, 24.076], [5.404, 7.711, 19.701], [5.659, 4.062, 20.22], [0.472, 5.759, 22.974], [7.477, 4.383, 24.455], [9.216, 9.6, 22.5], [9.192, 4.128, 20.332], [0.646, 6.841, 19.327], [0.473, 7.189, 24.502], [2.557, 5.021, 15.65], [3.734, 5.526, 16.877], [0.379, 5.546, 20.856], [7.075, 1.225, 16.97], [7.529, 0.278, 20.866], [9.57, 8.017, 18.602], [9.479, 4.126, 16.946], [2.702, 3.342, 15.141], [7.608, 3.717, 12.648], [0.047, 0.984, 14.916], [10.123, 9.462, 15.265], [0.44, 8.296, 20.704], [8.322, 9.096, 13.112], [0.339, 1.477, 18.591], [9.944, 7.951, 13.739], [7.593, 9.643, 15.588], [2.682, 9.373, 16.712], [1.462, 8.112, 16.989], [3.866, 1.436, 14.881], [6.071, 2.919, 18.403], [5.172, 10.29, 11.879], [0.903, 5.156, 16.23], [3.467, 0.946, 12.76]]}, "structure_after_r2SCAN": {"cell_angstrom": [10.5, 10.5, 30.0], "elements": "O O Si O Si O O O O O Si Si O O O O O O O Si O O Si O O O O O Si O O O O Si O Si O Si O O Si O O O Si O O O Si O Si Si Si Si Si O O O O O O O O O Si Si Si Si O Si O Si O O O Hf O O O O O O O Hf Hf O O O O O Hf Hf O O O O O O Hf Hf O O Hf O Hf O O Hf Hf O Hf Hf O O Hf O Hf O O Hf O O O O O O Hf O Hf O O Hf O O O Hf O Hf Hf O O Hf Hf O W O O O O O Lu O O Lu O O O Lu Lu O W O Lu O Lu O O", "tags": "11101100100001111100010011001010101110101001101101000000001100000111111121221212111222211121221111211111122112211222122221212222112211121122211211111111111111111111111", "positions_angstrom": [[2.669, 3.424, 12.094], [10.233, 4.598, 9.756], [1.257, 0.664, 9.494], [2.556, 7.418, 8.949], [2.358, 1.827, 12.104], [8.436, 1.326, 13.609], [2.048, 0.667, 8.122], [3.734, 3.728, 6.188], [1.272, 9.628, 10.06], [0.396, 8.59, 7.904], [4.088, 7.032, 8.598], [5.14, 9.681, 7.069], [4.251, 5.845, 7.511], [1.084, 1.563, 13.008], [4.447, 8.009, 12.431], [8.065, 4.036, 16.071], [0.234, 7.236, 10.174], [0.92, 5.444, 11.954], [7.866, 5.01, 7.799], [4.957, 4.532, 6.872], [5.914, 10.472, 8.271], [8.272, 10.472, 9.478], [1.022, 4.642, 8.762], [4.654, 8.32, 7.808], [6.448, 1.531, 11.836], [6.271, 9.127, 10.456], [7.579, 8.41, 8.1], [7.849, 2.363, 8.538], [6.922, 2.996, 16.508], [9.134, 9.117, 6.027], [9.7, 7.068, 15.33], [1.551, 3.405, 7.85], [7.126, 4.372, 10.152], [1.189, 8.236, 9.252], [3.096, 6.454, 14.187], [10.273, 5.828, 10.836], [1.77, 8.271, 12.844], [7.139, 3.821, 8.618], [3.628, 5.711, 11.829], [9.204, 5.132, 5.656], [2.362, 4.834, 11.425], [6.347, 9.361, 5.994], [3.873, 10.435, 6.396], [2.26, 4.873, 9.795], [7.849, 10.267, 13.888], [7.524, 7.031, 5.913], [6.267, 6.006, 12.06], [10.354, 1.368, 9.141], [2.306, 0.413, 6.538], [2.129, 1.487, 10.546], [7.704, 5.474, 6.25], [7.001, 9.549, 9.094], [0.225, 5.644, 6.044], [2.143, 3.384, 6.308], [7.676, 8.526, 6.474], [5.615, 3.677, 8.089], [6.231, 4.824, 5.844], [2.024, 1.841, 5.805], [4.938, 6.78, 9.931], [8.866, 2.082, 11.056], [0.423, 7.21, 5.588], [0.58, 5.734, 7.637], [1.295, 9.807, 5.872], [1.266, 4.502, 5.479], [0.193, 8.676, 6.312], [4.887, 6.659, 11.533], [7.466, 5.005, 11.594], [8.796, 1.474, 9.559], [8.836, 5.937, 11.566], [7.82, 2.184, 12.295], [3.56, 8.937, 14.765], [3.157, 7.991, 13.535], [9.831, 7.135, 22.454], [1.246, 3.362, 19.795], [8.081, 9.887, 24.227], [6.334, 8.598, 23.847], [7.976, 3.223, 20.349], [2.835, 4.615, 22.264], [4.744, 0.393, 16.319], [4.585, 2.205, 24.286], [5.696, 2.944, 15.5], [4.696, 8.654, 17.22], [6.607, 10.698, 18.567], [9.837, 3.356, 23.852], [1.082, 0.771, 22.753], [6.339, 4.606, 22.267], [1.087, 2.205, 24.281], [0.524, 2.564, 16.39], [2.363, 0.57, 15.616], [9.605, 3.088, 18.48], [9.832, 8.599, 23.846], [9.878, 9.709, 20.098], [4.578, 9.889, 24.222], [8.082, 7.447, 24.274], [4.584, 10.612, 20.608], [6.22, 10.262, 13.907], [4.617, 5.808, 20.54], [8.241, 8.54, 20.322], [8.083, 6.016, 22.747], [6.493, 10.018, 16.726], [8.127, 5.762, 20.594], [2.764, 5.697, 18.654], [8.051, 1.762, 18.842], [4.502, 3.295, 19.968], [2.746, 9.873, 20.153], [4.58, 7.449, 24.273], [4.583, 4.644, 24.219], [2.923, 4.417, 20.197], [9.529, 8.593, 16.459], [1.078, 9.89, 24.218], [4.581, 6.018, 22.747], [7.943, 7.072, 18.987], [6.398, 5.749, 18.543], [8.087, 2.203, 24.288], [4.583, 0.771, 22.759], [1.084, 4.646, 24.215], [4.59, 6.847, 18.556], [6.337, 9.857, 22.269], [2.834, 7.137, 22.449], [6.337, 3.353, 23.854], [2.836, 1.885, 22.465], [1.073, 0.597, 20.517], [6.332, 7.131, 22.457], [3.165, 8.066, 19.412], [2.83, 9.861, 22.264], [9.835, 4.61, 22.264], [2.836, 3.357, 23.85], [6.336, 1.882, 22.472], [6.424, 9.708, 20.262], [2.587, 10.61, 18.205], [9.834, 1.885, 22.468], [8.084, 0.768, 22.76], [9.766, 5.723, 18.528], [7.635, 8.287, 17.312], [9.7, 0.423, 18.452], [2.832, 8.601, 23.843], [5.989, 7.984, 19.496], [6.242, 4.311, 19.998], [1.082, 6.02, 22.742], [8.087, 4.643, 24.222], [9.827, 9.86, 22.267], [9.776, 4.389, 20.102], [1.265, 7.129, 19.063], [1.083, 7.45, 24.269], [3.017, 5.299, 15.584], [4.33, 5.805, 16.655], [0.991, 5.825, 20.607], [7.575, 1.469, 16.697], [8.118, 0.559, 20.609], [10.056, 8.222, 18.425], [9.948, 4.406, 16.722], [3.122, 3.627, 15.036], [7.702, 3.785, 12.642], [0.342, 1.152, 14.843], [10.612, 9.56, 15.052], [1.033, 8.575, 20.428], [8.622, 9.252, 12.933], [0.916, 1.756, 18.378], [10.277, 8.103, 13.525], [8.135, 9.84, 15.452], [3.144, 9.643, 16.56], [1.976, 8.335, 16.985], [4.216, 1.719, 14.769], [6.616, 3.164, 18.167], [5.356, 10.284, 11.958], [1.419, 5.463, 16.294], [3.681, 1.058, 12.683]]}, "run_times": ["melt and quench of 2 cells with the learned potential PET-MAD, 64 runs (167 atoms): 3,317 to 6,830 s each on 4 vCPUs (AMD EPYC).", "r²SCAN relaxation, 128 runs (167 atoms): 148 to 882 s each on 16 vCPUs (AMD EPYC, Intel Xeon).", "HSE06 single point, 4 runs (167 atoms): 535 to 853 s each on 16 vCPUs (AMD EPYC, Intel Xeon)."]}